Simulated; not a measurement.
{"formula": "EuTiSbO6", "space_group": "P312", "property": "relaxed structure and formation energy", "method": {"name": "r²SCAN", "program": "dft", "known_error": "On oxides and halides in our tests, it missed measured formation enthalpies by 0.07 eV per atom and volumes by 1% on average. Its competing phases and elements may have used any of our builds. Put on one zero, their energies agreed within 0.13 meV per atom in nine of ten, but about one magnetic run in fifty ended in another state."}, "notes": ["A learned potential took the relaxation's first steps, and DFT finished it. No distortion of lower symmetry was looked for, except any that an order of spins or orbitals brings, so the crystal may be unstable against one.", "The values with spin–orbit coupling rest on a further run, with no atom moved and the spins started along c. All the others leave it out.", "The hull is built from a list of measured and predicted phases of these elements, in the same method. Most of those were relaxed by a learned potential and then loosely by DFT, which in a few left the potential's cell as it was.", "In our tests the cohesive energies of 22 transition metals missed by 0.4 eV per atom on average, and a compound carries its elements' errors in proportion.", "Our list of phases has no other structure of this formula, so none was compared.", "r²SCAN puts Eu's filled 4f levels too high, which narrows the gap of a compound of divalent Eu or closes it, and its volume can be 5% too small. It also binds trivalent Eu too weakly, by about 0.6 eV for each Eu atom beyond its usual error, in our test against measurement.", "Beside the open 4f shell of trivalent Ce, Eu or Yb, the gap in r²SCAN usually opens at the 4f levels, and was 4 to 8 times too narrow in our tests on five oxides.", "r²SCAN can choose the wrong magnetic order, or give one to a crystal that really has none."], "caution": "Some of these results are doubtful; see the notes after them.", "structure": {"cell": {"a": 5.194, "c": 4.974}, "sites": [["Eu", "1a", 0, 0, 0], ["Ti", "1d", "1/3", "2/3", 0.5], ["Sb", "1f", "2/3", "1/3", 0.5], ["O", "6l", 0.002, 0.3674, 0.2825]], "relaxed_in": "r²SCAN", "before_relaxation": {"source": "a calculated one, made by putting other elements into a structure from the Materials Project or the Crystallography Open Database and relaxing it with the learned potential PET-OMat", "space_group": "P312", "cell": {"a": 5.268, "c": 5.042}, "sites": [["Eu", "1a", 0, 0, 0], ["Ti", "1d", "1/3", "2/3", 0.5], ["Sb", "1f", "2/3", "1/3", 0.5], ["O", "6l", 0.0031, 0.3698, 0.2829]]}}, "values": {"formation_energy_eV_per_atom": -2.637, "energy_above_hull_meV_per_atom": 24, "cohesive_energy_eV_per_atom": 5.58, "band_gap_eV": 0.54, "gap_is_direct": false, "least_direct_gap_eV": 0.62, "density_g_per_cm3": 5.97, "volume_Å3_per_atom": 12.91, "magnetic_order": "ferromagnetic", "kind_of_order_is_decided_in_this_method": false, "net_moment_μB_per_formula_unit": 6.0, "formation_energy_with_spin_orbit_eV_per_atom": -2.641, "band_gap_with_spin_orbit_eV": 0.53, "dimensions_of_bonding": 3, "is_polar": false, "nearest_neighbours_Å": {"Ti–O": 1.97, "Sb–O": 1.98, "Eu–O": 2.37}, "neighbours": {"Eu": "6 O at 2.37 Å [EuO₆ octahedron]", "Ti": "6 O at 1.97 Å [TiO₆ octahedron, angles 82 to 94°]", "Sb": "6 O at 1.98 Å [SbO₆ octahedron, angles 81 to 94°]", "O": "1 Ti at 1.97 Å, 1 Sb at 1.98 Å (Ti–O–Sb 99°) and 1 Eu at 2.37 Å"}, "shortest_distances_of_other_pairs_Å": {"Ti–Sb": 3.0, "Eu–Ti": 3.9, "Eu–Sb": 3.9}, "lowest_mixture_of_other_formulas": [{"formula": "EuSbO4", "space_group": "P2_1/c", "share_of_atoms": 0.667, "formation_energy_eV_per_atom": -2.328, "structure_is_from": "the Materials Project"}, {"formula": "TiO2", "space_group": "I4_1/amd", "share_of_atoms": 0.333, "formation_energy_eV_per_atom": -3.326, "structure_is_from": "the Materials Project"}], "energy_above_that_mixture_meV_per_atom": 24}, "notes_on_the_results": {"notes": ["Through its 6 O, Eu shares corners with 6 Ti and 6 Sb. Through its 6 O, Ti shares edges with 3 Sb, and corners with 6 Eu. Through its 6 O, Sb shares edges with 3 Ti, and corners with 6 Eu.", "The formation energy is relative to distorted bcc Eu (antiferromagnetic in r²SCAN), ω-Ti (lower in r²SCAN than its usual form), rhombohedral Sb and O₂ molecules.", "The TiO₂ in the mixture lies 14 meV per atom below its usual form, which is in space group P4_2/mnm (COD 9001681).", "The relaxed crystal is itself among the listed phases, one built by analogy with a form of LaTiSbO₆.", "Its Eu has a moment of about 6 μB, which marks it as trivalent, or nearly so. The real trivalent ion has no moment in its ground state, since its orbital moment, which is left out here, cancels its spin. r²SCAN also puts its one empty majority-spin 4f level at or just above the Fermi level, which closes any real gap or makes it far too narrow.", "The magnetic order is undecided, since the lowest states are too close to rank with confidence.", "A distortion to a lower symmetry strains the crystal by up to 0.8% and shifts atoms by up to 0.02 Å, which is averaged out in the structure that is given.", "The band gap is indirect, from L to M. Both edges of the gap belong to the majority spin. The least direct gap within one spin lies at a point near k = (0.37, 0, 0). Here k is in the reciprocal axes of the conventional cell."]}, "run_times": {"relaxation_and_ground_state": ["r²SCAN single point, 7 runs (spin-polarised): from 34 s (9 atoms, 6×6×6 k-mesh, light settings) to 54 s (9 atoms, 384 k-points, light settings) on 4 vCPUs (Intel Xeon), summing to 5.2 min.", "r²SCAN single point (9 atoms, 10×10×10 k-mesh, spin-polarised): 69 s on 16 vCPUs (Intel Xeon).", "r²SCAN relaxation (9 atoms, 392 k-points, spin-polarised, 5 steps): 73 s on 16 vCPUs (Intel Xeon).", "r²SCAN single point, 11 runs (spin-polarised): from 17 s (18 atoms, 72 k-points, light settings) to 1.9 min (36 atoms, 96 k-points, light settings) on 16 vCPUs (Intel Xeon), summing to 9.0 min.", "r²SCAN single point, 5 runs (9 atoms, spin-polarised, light settings): from 23 s (144 k-points) to 31 s (192 k-points) on 4 vCPUs (Intel Xeon), summing to 2.2 min.", "r²SCAN relaxation, 3 runs (spin-polarised): from 25 s (9 atoms, 144 k-points, 8 steps) to 64 s (18 atoms, 72 k-points, 6 steps) on 16 vCPUs, summing to 2.2 min.", "r²SCAN single point with band energies, 3 runs (9 atoms, 320 k-points, spin-polarised): from 16 s (bands at 44 k-points) to 47 s (bands at 307 k-points) on 16 vCPUs (Intel Xeon), summing to 87 s.", "r²SCAN single point with band energies (9 atoms, 5×5×5 k-mesh, bands at 17 k-points, spin-polarised): 29 s on 4 vCPUs (Intel Xeon).", "r²SCAN+SOC single point with band energies (9 atoms, 5×5×5 k-mesh, bands at 17 k-points): 40 s on 16 vCPUs (Intel Xeon).", "Together these used 4.7 vCPU-hours."]}}